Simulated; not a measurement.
{"material": "amorphous SiO₂/largely crystalline HfO₂ with an oxide layer of 75% Pb and 25% Sr", "family": "dipole layers between amorphous silica and largely crystalline hafnia", "design": {"dopant": "Pb", "codopant": "Sr", "share": 25}, "added_cations_1e14_per_cm2": {"Pb": 5.44, "Sr": 1.81}, "method": "Learned potentials made this structure. NEP89 quenched the two films, and PET-MAD relaxed them, and then, with every mass set to 25 u, melted the middle of the stack at 5000 K, held it at 3200 K for 4.5 ps, cooled it to 1400 K in 9 ps and then to 100 K, and relaxed it. r²SCAN at 500 eV (PAW, Γ point, dipole correction) then relaxed it for up to 12 steps, towards 0.12 eV/Å. Atoms tagged 0 stayed where the potentials put them, and those tagged 2 moved as one body. The undoped stacks' and crystalline oxides' values were calculated beforehand in the DFT code, with the same PAW files. A threshold shift is the vacuum step of a blank, which is the same stack with a layer of HfO₂, less this stack's.", "check_against_measurements": "This method missed its check: for six elements, differences between mean shifts were 0.32 V off, where 0.25 was allowed and predicting no change gives 0.44. That supports a large change's direction, and not its size. The other quantities are unchecked. No measured shift was compared for Pb. Measured with Sr alone, in other stacks: the most negative of five caps of unknown dose (Kirsch et al., Applied Physics Letters, 2008), whose shifts were 0.25 to 0.6 V in size (Sivasubramani et al., VLSI Symposium 2007).", "limits": "There is no silicon channel, gate metal or fixed charge, and the layer was put at the interface by hand. The potentials have no explicit long-range electrostatics. PET-MAD's energies favour large dipoles more than r²SCAN's do, so it probably exaggerates differences between layers. The slab's free faces can set its gap. The melt's height is fixed by an assumed volume for each oxide, which the added thickness mostly repeats.", "note": "This is one small glass. Its step scatters from glass to glass by 0.6 to 1.2 V, depending on the layer, so only the mean of many is a prediction. A state's shares are as the DFT code divides it among the atoms, and another division would give other shares.", "zero_of_the_shifts": "The blank only adds HfO₂ to HfO₂, which should shift nothing, yet its vacuum step lies 0.26 ± 0.05 V from that of the stack with no layer, for an unknown cause. So the zero of these shifts is unsure by about that much, and those from the blank were mostly more negative than the measured ones.", "threshold_shift_of_all_cells_V": {"mean": -1.01, "standard_error": 0.082, "cells": 128, "mean_from_the_stack_with_no_layer": -0.745}, "r2SCAN": {"vacuum_step_hafnia_less_silica_eV": -0.177, "slab_gap_eV": 3.26, "highest_filled_state_shares": {"O": 0.71, "Si": 0.0, "Hf": 0.03, "Pb": 0.26, "Sr": 0.0}, "lowest_empty_state_shares": {"O": 0.36, "Si": 0.01, "Hf": 0.04, "Pb": 0.59, "Sr": 0.0}, "threshold_shift_V": -0.707, "largest_force_left_eV_per_angstrom": 0.642, "dopants": {"Pb": {"effective_coordination_number": 3.23, "oxygen_bond_angstrom": 2.325, "share_of_its_oxygens_on_Si": 0.21, "share_of_its_oxygens_on_Hf": 0.71}, "Sr": {"effective_coordination_number": 5.98, "oxygen_bond_angstrom": 2.518, "share_of_its_oxygens_on_Si": 0.0, "share_of_its_oxygens_on_Hf": 1.0}}, "Si_O_Si_bridges": 47, "oxygens_on_one_Si": 2, "O_O_bonds": 0}, "structure_from_the_learned_potentials": {"cell_angstrom": [10.5, 10.5, 30.0], "elements": "O Si O O O O Si O O O Si O O Si O O Si Si Si O O Si O O O Si Si O Si O O O Si O O Si Si O O Si O Si O Si O O O O Si Si O O Si O O Si O O Si O O O O O O O Si O O O Si O O O Hf O O O O O Hf O O Hf O O Hf O O O Hf O O O Hf O O O Hf O Hf O O O O O O O O O O O Hf O O Hf Hf Hf O O Hf O O Hf Hf Hf Hf Hf Hf Hf O O O Hf Hf Hf O O O O O O Hf O Pb O Pb O Pb O Pb O Sr O Pb O O O Pb Sr", "tags": "0100100010110011011101001011001101001001100010000001001000010111011011111122122211121122122121122121112221121222221121222221212221111111211112121111111111111111", "positions_angstrom": [[7.891, 5.193, 6.592], [9.313, 1.792, 10.726], [6.822, 0.282, 8.321], [1.609, 0.13, 8.272], [2.137, 1.122, 10.42], [0.536, 1.276, 6.15], [8.693, 3.921, 7.256], [8.406, 7.182, 8.293], [3.564, 8.815, 12.546], [0.491, 7.145, 8.185], [8.793, 4.679, 10.37], [7.812, 1.699, 10.146], [2.058, 3.404, 5.642], [9.74, 7.282, 9.231], [9.64, 6.09, 10.387], [6.991, 8.96, 10.266], [4.563, 2.6, 8.53], [2.426, 7.981, 11.764], [3.142, 5.064, 11.847], [7.262, 4.923, 10.887], [5.439, 8.671, 8.025], [9.991, 9.323, 11.485], [3.94, 5.146, 5.503], [1.858, 6.798, 5.912], [3.017, 5.199, 10.201], [4.308, 0.776, 6.202], [5.99, 5.912, 11.211], [0.971, 8.777, 11.952], [6.03, 9.64, 9.175], [7.02, 7.79, 6.119], [4.575, 10.142, 14.707], [4.085, 0.801, 12.273], [7.302, 1.797, 8.587], [9.848, 8.728, 9.968], [4.41, 7.724, 5.757], [0.564, 7.515, 6.589], [7.113, 8.64, 11.862], [9.622, 7.086, 5.961], [4.414, 2.258, 5.453], [3.777, 0.955, 10.671], [9.792, 0.493, 11.606], [1.221, 1.483, 9.074], [6.127, 2.892, 8.628], [3.434, 6.524, 6.239], [4.851, 5.116, 12.098], [3.928, 3.719, 7.576], [5.436, 10.142, 5.844], [4.317, 1.161, 7.793], [8.194, 6.815, 6.712], [3.628, 3.622, 5.987], [8.135, 2.38, 7.304], [2.466, 6.479, 12.4], [0.884, 2.815, 6.571], [3.536, 6.479, 7.849], [10.184, 1.644, 9.393], [1.424, 10.497, 6.65], [8.848, 4.271, 8.816], [2.868, 0.084, 5.914], [5.616, 8.594, 6.408], [9.41, 3.376, 11.24], [0.703, 9.109, 6.331], [6.609, 7.118, 12.096], [2.541, 3.801, 12.533], [4.738, 10.305, 9.997], [10.112, 3.799, 6.482], [4.182, 2.423, 10.088], [3.634, 6.516, 9.459], [1.507, 2.741, 8.087], [5.232, 6.491, 9.896], [8.685, 8.765, 12.305], [4.594, 9.93, 13.153], [2.871, 7.795, 10.181], [10.354, 8.401, 19.698], [7.715, 3.933, 19.857], [10.056, 0.685, 23.018], [8.308, 10.069, 22.731], [4.714, 6.342, 18.814], [6.556, 9.747, 24.542], [8.307, 7.345, 22.539], [8.303, 2.095, 22.531], [8.46, 7.455, 20.46], [4.65, 1.586, 18.272], [9.0, 9.246, 17.211], [4.805, 8.599, 24.12], [10.046, 6.162, 20.93], [10.195, 3.221, 20.362], [1.304, 8.601, 24.123], [1.304, 4.822, 22.733], [1.927, 3.068, 15.671], [4.805, 10.07, 22.728], [8.304, 3.346, 24.117], [6.542, 1.231, 20.865], [8.306, 4.82, 22.731], [9.962, 0.694, 20.891], [9.396, 10.104, 18.983], [3.056, 2.054, 24.487], [3.06, 7.305, 24.496], [6.772, 4.535, 17.25], [6.555, 5.934, 23.022], [3.06, 1.041, 20.783], [8.402, 7.407, 16.866], [3.85, 4.413, 17.201], [4.803, 4.822, 22.732], [6.552, 7.306, 24.491], [6.554, 2.054, 24.485], [9.6, 6.127, 16.099], [4.895, 3.916, 19.906], [4.801, 7.346, 22.536], [3.088, 6.003, 20.898], [4.803, 2.095, 22.531], [10.051, 2.053, 24.49], [1.304, 10.07, 22.73], [3.054, 0.685, 23.016], [1.302, 7.348, 22.541], [8.39, 1.326, 18.671], [8.4, 2.212, 20.444], [8.306, 8.598, 24.122], [3.16, 4.9, 19.018], [3.054, 9.747, 24.543], [1.301, 2.098, 22.533], [4.804, 3.346, 24.117], [10.057, 9.745, 24.547], [10.052, 7.303, 24.499], [1.319, 7.2, 20.404], [10.054, 5.936, 23.025], [1.133, 1.908, 20.303], [1.303, 3.348, 24.119], [6.557, 0.683, 23.015], [3.054, 5.936, 23.024], [3.74, 2.493, 16.59], [1.549, 6.074, 18.761], [2.162, 3.152, 19.087], [5.087, 9.013, 18.935], [6.398, 5.145, 19.111], [4.643, 7.685, 20.292], [4.814, 1.962, 20.232], [6.554, 4.494, 24.545], [6.56, 6.509, 20.796], [0.055, 1.039, 14.946], [2.812, 8.526, 20.331], [4.998, 2.788, 15.113], [10.054, 4.494, 24.547], [0.709, 1.702, 16.569], [3.053, 4.494, 24.547], [9.823, 4.434, 14.712], [6.608, 7.586, 16.147], [7.582, 2.488, 16.551], [9.742, 3.199, 16.71], [6.16, 2.863, 13.236], [8.117, 6.527, 18.659], [5.919, 9.668, 16.764], [2.581, 0.837, 16.595], [2.949, 10.101, 18.543], [7.568, 3.916, 14.551], [1.866, 1.861, 13.618], [0.677, 0.762, 18.582], [7.897, 9.227, 19.984], [6.146, 9.644, 12.663], [5.468, 5.336, 15.63], [9.997, 4.78, 18.54]]}, "structure_after_r2SCAN": {"cell_angstrom": [10.5, 10.5, 30.0], "elements": "O Si O O O O Si O O O Si O O Si O O Si Si Si O O Si O O O Si Si O Si O O O Si O O Si Si O O Si O Si O Si O O O O Si Si O O Si O O Si O O Si O O O O O O O Si O O O Si O O O Hf O O O O O Hf O O Hf O O Hf O O O Hf O O O Hf O O O Hf O Hf O O O O O O O O O O O Hf O O Hf Hf Hf O O Hf O O Hf Hf Hf Hf Hf Hf Hf O O O Hf Hf Hf O O O O O O Hf O Pb O Pb O Pb O Pb O Sr O Pb O O O Pb Sr", "tags": "0100100010110011011101001011001101001001100010000001001000010111011011111122122211121122122121122121112221121222221121222221212221111111211112121111111111111111", "positions_angstrom": [[7.891, 5.193, 6.592], [9.307, 1.825, 10.747], [6.822, 0.282, 8.321], [1.609, 0.13, 8.272], [2.14, 1.118, 10.404], [0.536, 1.276, 6.15], [8.693, 3.921, 7.256], [8.406, 7.182, 8.293], [3.515, 8.875, 12.517], [0.491, 7.145, 8.185], [8.772, 4.696, 10.367], [7.819, 1.705, 10.136], [2.058, 3.404, 5.642], [9.74, 7.282, 9.231], [9.638, 6.1, 10.383], [6.975, 8.984, 10.286], [4.563, 2.6, 8.53], [2.388, 8.017, 11.746], [3.072, 5.083, 11.836], [7.23, 4.988, 10.842], [5.439, 8.671, 8.025], [9.955, 9.344, 11.468], [3.94, 5.146, 5.503], [1.858, 6.798, 5.912], [2.975, 5.22, 10.186], [4.308, 0.776, 6.202], [5.968, 5.973, 11.183], [0.921, 8.782, 11.952], [6.03, 9.64, 9.175], [7.02, 7.79, 6.119], [4.323, 10.378, 14.64], [4.111, 0.869, 12.21], [7.302, 1.797, 8.587], [9.822, 8.736, 9.955], [4.41, 7.724, 5.757], [0.564, 7.515, 6.589], [7.057, 8.694, 11.888], [9.622, 7.086, 5.961], [4.414, 2.258, 5.453], [3.774, 0.978, 10.636], [9.778, 0.499, 11.598], [1.221, 1.483, 9.074], [6.127, 2.892, 8.628], [3.434, 6.524, 6.239], [4.8, 5.189, 12.055], [3.928, 3.719, 7.576], [5.436, 10.142, 5.844], [4.317, 1.161, 7.793], [8.194, 6.815, 6.712], [3.628, 3.622, 5.987], [8.135, 2.38, 7.304], [2.426, 6.514, 12.376], [0.884, 2.815, 6.571], [3.536, 6.479, 7.849], [10.194, 1.675, 9.418], [1.424, 10.497, 6.65], [8.848, 4.271, 8.816], [2.868, 0.084, 5.914], [5.616, 8.594, 6.408], [9.369, 3.411, 11.24], [0.703, 9.109, 6.331], [6.563, 7.166, 12.098], [2.519, 3.801, 12.517], [4.73, 10.315, 9.969], [10.112, 3.799, 6.482], [4.163, 2.455, 10.074], [3.593, 6.54, 9.458], [1.507, 2.741, 8.087], [5.193, 6.548, 9.884], [8.64, 8.806, 12.296], [4.509, 10.034, 13.115], [2.823, 7.823, 10.16], [10.116, 9.838, 19.461], [7.454, 5.301, 19.503], [9.792, 2.123, 22.71], [8.044, 11.507, 22.423], [4.484, 7.775, 18.518], [6.292, 11.185, 24.235], [8.043, 8.784, 22.231], [8.04, 3.534, 22.224], [8.222, 8.855, 20.154], [4.208, 2.992, 18.005], [8.98, 10.614, 16.879], [4.541, 10.038, 23.812], [9.801, 7.568, 20.623], [9.936, 4.616, 20.038], [1.041, 10.04, 23.816], [1.04, 6.261, 22.426], [1.379, 4.562, 15.837], [4.541, 11.508, 22.421], [8.041, 4.785, 23.81], [6.259, 2.654, 20.545], [8.042, 6.259, 22.424], [9.711, 2.104, 20.575], [9.172, 11.485, 18.682], [2.793, 3.492, 24.179], [2.796, 8.744, 24.188], [6.499, 5.891, 16.971], [6.292, 7.372, 22.715], [2.788, 2.445, 20.502], [8.364, 8.743, 16.582], [3.628, 5.875, 16.881], [4.539, 6.26, 22.424], [6.288, 8.744, 24.183], [6.29, 3.493, 24.178], [9.412, 7.337, 15.822], [4.653, 5.342, 19.586], [4.538, 8.785, 22.228], [2.847, 7.446, 20.582], [4.539, 3.534, 22.224], [9.788, 3.491, 24.182], [1.041, 11.509, 22.423], [2.791, 2.123, 22.709], [1.038, 8.787, 22.233], [8.131, 2.691, 18.382], [8.139, 3.606, 20.147], [8.043, 10.037, 23.814], [2.931, 6.36, 18.675], [2.79, 11.186, 24.236], [1.038, 3.536, 22.226], [4.54, 4.785, 23.81], [9.793, 11.184, 24.239], [9.789, 8.742, 24.192], [1.064, 8.605, 20.1], [9.791, 7.375, 22.718], [0.886, 3.326, 19.999], [1.04, 4.787, 23.812], [6.293, 2.122, 22.708], [2.79, 7.375, 22.716], [3.225, 3.95, 16.404], [1.286, 7.501, 18.44], [1.968, 4.59, 18.834], [4.816, 10.405, 18.596], [6.158, 6.57, 18.81], [4.371, 9.096, 20.005], [4.52, 3.393, 19.94], [6.29, 5.933, 24.237], [6.317, 7.925, 20.484], [-0.154, 2.36, 14.446], [2.556, 9.947, 20.003], [4.438, 3.845, 14.922], [9.791, 5.932, 24.24], [0.258, 3.014, 16.212], [2.789, 5.933, 24.239], [9.39, 5.574, 14.428], [6.583, 8.788, 15.868], [7.051, 3.744, 16.497], [9.204, 4.382, 16.393], [5.9, 3.395, 13.361], [7.95, 7.891, 18.352], [5.688, 10.78, 16.489], [2.212, 2.101, 16.091], [2.678, 11.493, 18.195], [7.056, 5.048, 14.332], [1.933, 1.856, 13.767], [0.439, 2.205, 18.257], [7.633, 10.6, 19.594], [6.07, 9.661, 12.71], [5.412, 6.631, 15.18], [9.791, 6.083, 18.163]]}, "run_times": ["melt and quench of 2 cells with the learned potential PET-MAD, 64 runs (160 atoms): 2,044 to 4,398 s each on 4 vCPUs (AMD EPYC, Intel Xeon).", "r²SCAN relaxation, 128 runs (160 atoms): 132 to 1,260 s each on 16 vCPUs (AMD EPYC, Intel Xeon).", "HSE06 single point, 4 runs (160 atoms): 402 to 963 s each on 16 vCPUs (AMD EPYC, Intel Xeon)."]}